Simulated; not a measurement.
{"formula": "MgPdCuIn", "space_group": "F-43m", "property": "relaxed structure and formation energy", "method": {"name": "r²SCAN", "program": "dft", "known_error": "On alloys and other crystals with few anions or none in our tests, it missed measured formation enthalpies by 0.05 eV per atom and volumes by 1.5% on average. Its competing phases and elements may have used any of our builds. Put on one zero, their energies agreed within 0.13 meV per atom in nine of ten, but about one magnetic run in fifty ended in another state."}, "notes": ["A learned potential took the relaxation's first steps, and DFT finished it. No distortion of lower symmetry was looked for, except any that an order of spins or orbitals brings, so the crystal may be unstable against one.", "The hull is built from a list of measured and predicted phases of these elements, in the same method. Most of those were relaxed by a learned potential and then loosely by DFT, which in a few left the potential's cell as it was.", "In our tests the cohesive energies of 22 transition metals missed by 0.4 eV per atom on average, and a compound carries its elements' errors in proportion.", "The states at the Fermi level are averaged over about 0.1 eV.", "Our list of phases has no other structure of this formula, so none was compared."], "structure": {"cell": {"a": 6.373}, "sites": [["Mg", "4a", 0, 0, 0], ["Pd", "4c", 0.25, 0.25, 0.25], ["Cu", "4d", 0.75, 0.75, 0.75], ["In", "4b", 0.5, 0.5, 0.5]], "relaxed_in": "r²SCAN", "before_relaxation": {"source": "a calculated one from the Open Quantum Materials Database", "space_group": "F-43m", "cell": {"a": 6.432}, "sites": [["Mg", "4a", 0, 0, 0], ["Pd", "4c", 0.25, 0.25, 0.25], ["Cu", "4d", 0.75, 0.75, 0.75], ["In", "4b", 0.5, 0.5, 0.5]]}}, "values": {"formation_energy_eV_per_atom": -0.401, "energy_above_hull_meV_per_atom": 32, "cohesive_energy_eV_per_atom": 3.43, "band_gap_eV": 0.0, "states_at_fermi_level_per_eV_per_atom": 0.29, "unenhanced_sommerfeld_coefficient_mJ_per_K2_per_mol_of_atoms": 0.67, "density_g_per_cm3": 7.93, "volume_Å3_per_atom": 16.18, "magnetic_order": "none", "dimensions_of_bonding": 3, "is_polar": false, "nearest_neighbours_Å": {"Mg–Cu": 2.76, "Mg–Pd": 2.76, "Pd–In": 2.76}, "neighbours": {"Mg": "4 Pd at 2.76 Å, 4 Cu at 2.76 Å and 6 In at 3.19 Å", "Pd": "4 In at 2.76 Å, 4 Mg at 2.76 Å and 6 Cu at 3.19 Å", "Cu": "4 Mg at 2.76 Å, 4 In at 2.76 Å and 6 Pd at 3.19 Å", "In": "4 Pd at 2.76 Å, 4 Cu at 2.76 Å and 6 Mg at 3.19 Å"}, "lowest_mixture_of_other_formulas": [{"formula": "MgPd2In2", "space_group": "P-3m1", "share_of_atoms": 0.625, "formation_energy_eV_per_atom": -0.617, "structure_is_from": "Alexandria"}, {"formula": "MgCu2", "space_group": "Fd-3m", "share_of_atoms": 0.375, "formation_energy_eV_per_atom": -0.126, "structure_is_from": "the Materials Project"}], "energy_above_that_mixture_meV_per_atom": 32}, "notes_on_the_results": {"notes": ["The formation energy is relative to hcp Mg, fcc Pd (ferromagnetic in r²SCAN, unlike the real metal; the moments lower that metal by about 10 meV per Pd atom), fcc Cu and tetragonal In.", "No lower state came from starting with parallel spins."]}, "run_times": {"relaxation_and_ground_state": ["The learned potential PET-MAD, first guess at the structure, which DFT may not use (4 atoms): 16 s on 4 vCPUs (AMD EPYC).", "r²SCAN single point, 4 runs (4 atoms): from 6 s (5×5×5 k-mesh, spin-polarised) to 10 s (8×8×8 k-mesh, spin-polarised, light settings) on 4 vCPUs (AMD EPYC), summing to 29 s.", "r²SCAN relaxation, 2 runs (4 atoms, 4 steps): 10 s (8×8×8 k-mesh) and 17 s (15×15×15 k-mesh) on 4 vCPUs (AMD EPYC).", "r²SCAN single point with band energies (4 atoms, 9×9×9 k-mesh, bands at 132 k-points): 11 s on 4 vCPUs (AMD EPYC).", "Together these used 5.5 vCPU-minutes."]}}